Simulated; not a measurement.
{"material": "amorphous Sn₅₇Zn₄₃ oxide", "family": "amorphous oxide semiconductors", "design": {"base": "Sn", "second": "Zn", "second_percent": 43, "third": null, "third_percent": 0, "fourth": null, "fourth_percent": 0}, "nominal_atomic_percent": {"O": 61.09, "Sn": 22.18, "Zn": 16.73}, "method": "One cell of this glass, which learned potentials quenched from the melt and DFT then relaxed. One cell's values scatter about the glass's. Springs kept the hot anions from pairing. So fast a quench leaves more disorder than a real glass has, and the composition may really crystallise or unmix. VASP then calculated the cells in r²SCAN+rVV10 at one k-point, without spin. A cell counts as relaxed if no force is over 0.15 eV/Å. A learned potential proposes how the ions follow a strain or a field, and directions in which it slides are pinned. That can leave one cell's modulus a fifth too high. The moduli are Voigt's averages, an upper bound. Neighbours are counted within 1.32 times the cation's usual distance to its three nearest anions, and their means are over the cations. The mean bond length averages each kind of bond's median. The formation energy is from the elements' crystals and molecules, whose runs had their own cutoff and k-meshes, with no correction. The electrons' responses are plain r²SCAN's. ε∞ is from our DFT code, by perturbation theory on a 3×3×3 mesh, with the cells as VASP had relaxed them. The ions' part of κ is VASP's, with Born charges from a finite field at one k-point. The spectrum is VASP's, of independent electrons on a 3×3×3 mesh, with the empty bands raised by HSE06's shift. Tauc's line is fitted where α is 30,000 to 200,000 per cm, and no gap is given where it ends well below the cells' lowest transitions. The index is at 633 nm, from our DFT code's ε∞, with that spectrum's dispersion.", "check_against_measurements": {"summary": "Against measurements on dense films and bulk glasses of oxides and oxynitrides, this method's mean error, and its root-mean-square error in a change, were: density 1% low and 5% (45 cases); Young's modulus 18% low and 21% (29 cases); index 1% high and 3% (34 cases); dielectric constant κ 3% low and 37% (76 cases); Tauc gap 13% low and 23% (31 cases, and 1 with no value). Over amorphous materials of all sorts, they were 1% high and 2% for 50 bond lengths, and 1% high and 13% for 53 coordination numbers. No formation energy or thermal conductivity was compared. Those cases had ε∞ from VASP's finite field at one k-point, so the index and κ with our DFT code's ε∞ haven't been compared with measurements.", "properties": {"density": {"bar": "met", "least_change_taken_as_resolved": "12%"}, "Young's modulus": {"bar": "missed, with an error in a change of 21% (23% among films), against a bar of 11% and 64% for predicting no change", "least_change_taken_as_resolved": "26%"}, "refractive index": {"bar": "missed, with an error in a change of 4.1% among films, against a bar of 3.5% and 19% for predicting no change", "least_change_taken_as_resolved": "7%"}, "dielectric constant κ": {"bar": "missed, with an error in a change of 37% (45% among films), against a bar of 15% and 90% for predicting no change", "least_change_taken_as_resolved": "57%"}, "mean bond length": {"bar": "missed, with an error in a change of 2.7% among films, against a bar of 2% and 22% for predicting no change", "least_change_taken_as_resolved": "4%"}, "mean coordination number": {"bar": "missed, with an error in a change of 13% (15% among films), against a bar of 10% and 69% for predicting no change", "least_change_taken_as_resolved": "17%"}}}, "atoms_in_the_cell": {"O": 61, "Sn": 22, "Zn": 17}, "density_g_per_cm3": 6.323, "youngs_modulus_gpa": 126.548, "mean_coordination": 5.282, "mean_bond_length_angstrom": 2.046, "formation_energy_ev_per_atom": -1.706, "static_dielectric_constant": 15.493, "refractive_index": 2.123, "bulk_modulus_gpa": 127.985, "shear_modulus_gpa": 47.389, "electronic_dielectric_constant": 4.275, "hse06_gap_between_levels_at_gamma_ev": 2.455, "failures": [], "structure_from_the_learned_potential": {"cubic_cell_side_angstrom": 10.744, "positions_angstrom": {"O": [[6.435, 2.608, 5.807], [7.364, 9.267, 2.177], [8.486, 4.887, 6.679], [1.192, 5.004, 10.514], [6.371, 3.35, 8.709], [1.03, 3.41, 8.502], [0.361, 8.644, 5.896], [3.358, 9.704, 8.614], [9.546, 7.657, 0.179], [10.58, 10.366, 7.705], [0.211, 6.392, 2.31], [1.658, 2.063, 1.187], [9.373, 10.493, 10.278], [8.897, 8.09, 7.671], [5.603, 8.25, 6.886], [7.661, 10.576, 7.666], [3.384, 2.896, 5.999], [5.207, 7.829, 3.801], [7.734, 9.552, 5.044], [5.909, 3.975, 3.711], [6.478, 8.935, 10.041], [1.135, 8.325, 9.073], [6.523, 3.454, 1.137], [9.892, 1.418, 2.322], [1.004, 9.844, 0.696], [5.109, 0.615, 2.115], [3.793, 2.705, 9.865], [4.524, 8.532, 1.001], [2.085, 7.595, 1.083], [2.621, 9.906, 5.564], [8.834, 5.308, 9.507], [5.864, 5.131, 6.574], [5.155, 0.386, 5.01], [1.93, 7.788, 3.852], [1.658, 1.059, 3.827], [3.786, 2.514, 3.122], [10.109, 0.351, 5.017], [7.471, 1.413, 3.061], [3.538, 0.06, 0.134], [9.328, 2.389, 10.702], [7.929, 6.002, 3.884], [2.143, 0.886, 7.327], [2.806, 7.579, 6.802], [3.608, 7.108, 9.504], [2.803, 9.797, 2.77], [6.657, 0.979, 10.513], [2.5, 5.199, 5.195], [9.143, 2.201, 8.029], [3.591, 5.649, 2.351], [9.126, 4.583, 1.609], [1.16, 1.128, 9.579], [0.494, 2.787, 6.024], [8.934, 3.442, 4.099], [0.76, 3.885, 3.363], [0.838, 5.876, 7.382], [4.88, 1.338, 7.785], [3.59, 4.842, 7.846], [6.589, 6.395, 1.252], [6.148, 6.46, 8.861], [10.361, 6.168, 5.094], [10.304, 9.304, 3.073]], "Sn": [[7.34, 5.001, 8.282], [5.656, 1.913, 3.719], [1.435, 6.84, 5.508], [8.21, 1.022, 9.29], [9.22, 9.699, 6.342], [1.791, 9.391, 7.342], [0.069, 0.89, 0.522], [3.065, 0.907, 2.055], [4.491, 6.734, 7.604], [8.312, 2.766, 1.8], [3.575, 7.809, 2.686], [7.277, 4.46, 5.086], [0.114, 8.207, 1.52], [1.196, 9.811, 4.157], [3.31, 0.945, 9.026], [9.849, 5.208, 3.427], [4.956, 3.316, 7.185], [0.288, 1.637, 7.749], [1.888, 4.128, 6.798], [2.798, 8.88, 10.418], [10.706, 2.169, 4.139], [6.068, 10.052, 0.886]], "Zn": [[10.232, 4.066, 9.856], [5.572, 4.942, 2.064], [1.801, 5.592, 1.48], [5.556, 7.235, 10.571], [1.71, 6.347, 9.125], [3.228, 0.997, 5.573], [6.962, 7.477, 2.924], [8.398, 6.105, 0.525], [2.052, 3.273, 10.358], [9.672, 6.408, 6.929], [9.904, 8.78, 9.357], [5.614, 2.674, 10.444], [8.492, 10.386, 3.357], [6.941, 8.651, 8.217], [2.804, 4.095, 3.644], [6.332, 0.72, 6.572], [5.696, 9.124, 5.142]]}}, "structure_relaxed_by_dft": {"cubic_cell_side_angstrom": 10.726, "positions_angstrom": {"O": [[6.432, 2.588, 5.805], [7.358, 9.252, 2.167], [8.477, 4.867, 6.672], [1.182, 5.003, 10.499], [6.393, 3.316, 8.706], [1.039, 3.398, 8.492], [0.352, 8.626, 5.878], [3.359, 9.681, 8.595], [9.506, 7.67, 0.184], [10.564, 10.349, 7.683], [0.184, 6.393, 2.3], [1.659, 2.068, 1.176], [9.352, 10.488, 10.243], [8.882, 8.074, 7.654], [5.589, 8.229, 6.865], [7.661, 10.56, 7.643], [3.396, 2.892, 5.988], [5.198, 7.8, 3.796], [7.72, 9.509, 5.022], [5.898, 3.966, 3.714], [6.416, 8.942, 9.999], [1.131, 8.314, 9.06], [6.493, 3.451, 1.152], [9.878, 1.42, 2.312], [1.005, 9.843, 0.706], [5.097, 0.612, 2.117], [3.786, 2.714, 9.824], [4.513, 8.519, 1.009], [2.074, 7.579, 1.077], [2.621, 9.882, 5.554], [8.835, 5.314, 9.491], [5.852, 5.113, 6.562], [5.147, 0.374, 4.994], [1.922, 7.765, 3.846], [1.65, 1.053, 3.812], [3.776, 2.514, 3.11], [10.076, 0.362, 5.013], [7.457, 1.403, 3.044], [3.543, 0.065, 0.131], [9.304, 2.394, 10.672], [7.912, 5.997, 3.893], [2.148, 0.89, 7.307], [2.797, 7.561, 6.797], [3.61, 7.094, 9.493], [2.803, 9.775, 2.77], [6.657, 0.989, 10.527], [2.503, 5.193, 5.188], [9.129, 2.215, 8.008], [3.579, 5.633, 2.35], [9.105, 4.571, 1.607], [1.157, 1.108, 9.552], [0.5, 2.784, 6.007], [8.916, 3.43, 4.099], [0.762, 3.888, 3.354], [0.835, 5.854, 7.37], [4.882, 1.323, 7.783], [3.594, 4.825, 7.844], [6.577, 6.386, 1.256], [6.149, 6.444, 8.847], [10.338, 6.154, 5.083], [10.282, 9.298, 3.071]], "Sn": [[7.342, 4.982, 8.28], [5.646, 1.907, 3.708], [1.425, 6.823, 5.503], [8.179, 1.042, 9.266], [9.202, 9.678, 6.321], [1.788, 9.371, 7.331], [0.066, 0.897, 0.512], [3.055, 0.904, 2.048], [4.483, 6.72, 7.599], [8.287, 2.759, 1.783], [3.566, 7.791, 2.683], [7.266, 4.445, 5.085], [0.109, 8.204, 1.512], [1.199, 9.787, 4.15], [3.301, 0.94, 9.01], [9.824, 5.197, 3.421], [4.96, 3.299, 7.189], [0.287, 1.634, 7.725], [1.897, 4.117, 6.787], [2.804, 8.862, 10.4], [10.684, 2.168, 4.129], [6.051, 10.036, 0.886]], "Zn": [[10.225, 4.059, 9.823], [5.549, 4.948, 2.075], [1.778, 5.581, 1.489], [5.544, 7.215, 10.555], [1.7, 6.335, 9.112], [3.23, 0.994, 5.56], [6.968, 7.47, 2.928], [8.388, 6.105, 0.531], [2.06, 3.289, 10.353], [9.653, 6.394, 6.925], [9.884, 8.773, 9.332], [5.585, 2.669, 10.445], [8.486, 10.373, 3.347], [6.933, 8.63, 8.197], [2.808, 4.096, 3.632], [6.322, 0.698, 6.557], [5.681, 9.106, 5.123]]}}, "run_times": ["r²SCAN response to a field in our DFT code, 4 runs (98 to 100 atoms): 26 to 33 s each on one H100."]}